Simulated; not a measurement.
{"formula": "ZnAlPSe", "space_group": "R3m", "property": "point defect", "of": {"defect": "Zn vacancy"}, "method": {"name": "HSE06 supercell at one k-point, with the atoms held where r²SCAN left them after a search in PBEsol, and corrected for its size", "program": "VASP 6.6.1, with our DFT code for the band gap and the permittivities, and pydefect 0.10.1 for the correction", "known_error": "This sort of defect wasn't checked systematically, but donors' levels deeper than 0.1 eV were 0.3 eV from measured ones on average, and anion vacancies' 0.5 eV; it binds localised holes less deeply than our study in r²SCAN, by up to 2 eV in the widest gaps."}, "notes": ["Charges from +4 to −2 were calculated, in a supercell of 48 atoms whose images lie 10.4 Å apart. There, at one mean-value k-point, away from Γ, VASP relaxed 25 defect structures with PBEsol, and then, with r²SCAN, the best at each charge that the defect held. A relaxation stops, often at its first step in the second functional, once it is predicted to gain under 4 meV more in the first or 8 meV in the second, and that gain is counted. One that runs out of steps may have up to 50 meV left. The size correction (after Kumagai and Oba) uses a static permittivity of 9.4 to 9.6 by axis.", "Only the nearest neighbours are listed, so longer bonds may be left out.", "The remaining notes are on the crystal's structure and ground state.", "The gap in r²SCAN is typically 20 to 30% too narrow, by our tests."], "caution": "Some of these results are doubtful; see the notes after them.", "structure": {"cell": {"a": 3.924, "c": 19.337}, "sites": [["Zn", "3a", 0, 0, 0], ["Al", "3a", 0, 0, 0.4908], ["P", "3a", 0, 0, 0.1207], ["Se", "3a", 0, 0, 0.617]], "relaxed_in": "r²SCAN", "starting_structure": "a calculated one, made by putting other elements into a structure from the Materials Project or the Crystallography Open Database and relaxing it with the learned potential PET-OMat"}, "values": {"host_band_gap_eV": 2.91, "stable_charges": [0, -1, -2], "further_charges_may_be_stable": true, "transition_levels": [{"charges": "0/-1", "above_valence_band_eV": null, "below_conduction_band_eV": null}, {"charges": "-1/-2", "above_valence_band_eV": 1.32, "below_conduction_band_eV": 1.59}]}, "ground_state": {"method": "r²SCAN", "program": "our DFT code", "energy_above_hull_meV_per_atom": 9, "magnetic_order": "none"}, "notes_on_the_results": {"notes": ["VASP then ran HSE06 on four of the defect's structures and on the perfect cell, with the atoms held. Those are the states that were stable in r²SCAN or might become so, and the hybrid hasn't tested any other charge. The valence-band top is the perfect cell's highest level, moved by r²SCAN's step from its k-point to the true top, and the gap of 2.9 eV is HSE06's by our DFT code.", "A carrier that is widely spread in r²SCAN isn't shown to be localised in the hybrid. In so small a cell its exchange with itself and the size correction then make its level too deep, so that isn't settled. In our tests such acceptors came out 0.15 to 0.35 eV deeper than measured.", "As the Fermi level rises through the gap, the defect's charge goes from 0 to −1, then −2. (0/−1) isn't settled, and came out 0.05 eV above the valence-band top and 2.86 eV below the conduction-band bottom. (−1/−2) lies 1.32 eV above the valence-band top and 1.59 eV below the conduction-band bottom. No positive state was found to be stable in the gap.", "Counting from the valence-band top, the study from r²SCAN's energies, in the same gap, has (0/−1) not settled; (−1/−2) at 1.50 eV. That study's energy at a charge of −1 isn't plain r²SCAN's, whose self-interaction tends to spread a carrier. The trapped hole's energy is taken from its orbital, as calculated in the same structure without that carrier.", "At a charge of −2, its nearest P (at first 2.33 Å away) moves about 0.05 Å inwards, and its 3 nearest Se (at first 2.46 Å away) move about 0.1 Å inwards. At a charge of −1, with one unpaired electron and 67% of the atoms' spin on one P, its nearest P (at first 2.33 Å away) moves about 0.2 Å outwards, and its 3 nearest Se (at first 2.46 Å away) move about 0.15 Å inwards. At a charge of 0, one Se atom nearby moves 1.2 Å towards the site, and then has 1 P at 2.45 Å and 2 Zn at 2.53 Å.", "With self-interaction taken out, the study in r²SCAN traps a hole 1.50 eV from the valence-band top, at a charge of −1. Methods can differ by half an eV or more on such a carrier, even on one structure.", "At a charge of 0 or above, the vacancy's holes can bond the anions around it in many ways. So further starting structures brought those anions together, or moved one towards the empty site. The most promising new structures, if any, were also relaxed in r²SCAN, and count where it finds them clearly lower. A still lower one isn't ruled out. At a charge of +2, r²SCAN's own state would be stable. It is left out, since this method can't put a further hole's energy on the same footing as the trapped first one's, so the defect may well turn positive.", "The study in r²SCAN has these doubts, which the hybrid hasn't tested. With the Fermi level at the valence-band top, Al on Zn's site and a distant vacancy of Al together cost 2.2 eV less, so there this vacancy may turn into such a pair.", "HSE06 often makes so wide a gap too narrow, by a few tenths of an eV or, in the widest, by over 2 eV, so levels may lie further from one edge or both than is given, and one just inside the true gap may be missed."]}, "run_times": {"this_property": ["Our DFT code, r²SCAN single point (4 atoms, 108 k-points): 4 s on 4 vCPUs (Intel Xeon 6975P-C).", "Our DFT code, HSE06 single point (4 atoms, 108 k-points): 13 s on 16 vCPUs (AMD EPYC).", "Our DFT code, r²SCAN single point with band energies (4 atoms, 256 k-points, bands at 4 k-points): 7 s on 4 vCPUs (AMD EPYC).", "Our DFT code, r²SCAN DFPT Γ-point phonons, permittivity and Born charges with their ground state (4 atoms, 196 k-points, further k-points of its own for the field's response): 34 s on 4 vCPUs (AMD EPYC).", "pydefect, finite-size charge corrections, 36 runs: 2 to 4 s each on 4 vCPUs (AMD EPYC), summing to 99 s.", "Its runs, timed or not, include those on the perfect crystal, and the semilocal search for the defect's structures."]}}